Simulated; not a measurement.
{"formula": "ScSnTe3", "space_group": "P2_1/m", "property": "plasma frequency and Fermi velocity", "method": {"name": "r²SCAN+rVV10", "program": "The DFT code and BoltzTraP2 26.3.1", "known_error": "In our tests on 28 metals, its plasma frequencies missed the measured ones by 13% in the median and were mostly too high, most of all in the magnets Fe and FeSn, at 1.7 and 2.6 times the measured."}, "notes": ["BoltzTraP2 interpolated the bands from 190 irreducible k-points. The sums over the Fermi surface are at 300 K, without spin–orbit coupling. The plasma frequency is Drude's, unscreened. All electrons are taken to have one mean free path λ, which isn't calculated. Correlations that make electrons heavier are left out."], "values": {"plasma_frequency_eV": 1.77, "rms_fermi_velocity_1e5_m_per_s": 2.55, "resistivity_times_mean_free_path_1e-16_ohm_m2": 43.7, "lowest_plasma_frequency_eV": 1.07, "highest_plasma_frequency_eV": 2.3, "resistivity_times_mean_free_path_along_best_axis_1e-16_ohm_m2": 26.9, "resistivity_times_mean_free_path_along_worst_axis_1e-16_ohm_m2": 104}, "structure": {"cell": {"a": 7.275, "b": 4.24, "c": 10.351, "beta": 99.77}, "sites": [["Sc", "2e", 0.1247, 0.25, 0.1431], ["Sn", "2e", 0.2839, 0.25, 0.5282], ["Te", "2e", 0.513, 0.25, 0.3054], ["Te", "2e", 0.7521, 0.25, 0.0079], ["Te", "2e", 0.9526, 0.25, 0.6655]], "relaxed_in": "r²SCAN+rVV10", "starting_structure": "a calculated one from the Alexandria database"}, "ground_state": {"method": "r²SCAN+rVV10", "program": "dft", "energy_above_hull_meV_per_atom": 76, "magnetic_order": "none"}, "notes_on_the_results": {"notes": ["The plasma frequency is 2.30 eV at 23° from a, 1.73 along b and 1.07 at 6° from [101], with a root mean square of 1.77. On their own k-mesh, these sums have 0.58 states per eV and atom at the Fermi level.", "The resistivity times λ is 26.9 × 10⁻¹⁶ Ω m² at 23° from [10−1], 45.9 along b and 104 at 3° from [101], with a harmonic mean of 43.7."]}, "run_times": {"this_property": ["r²SCAN+rVV10 single point with band energies, 3 runs (10 atoms, 144 k-points): from 16 s (bands at 320 k-points) to 23 s (bands at 190 k-points) on 16 vCPUs (Intel Xeon), summing to 57 s.", "BoltzTraP2, band interpolation and Boltzmann transport, 2 runs (10 atoms): 2 s (3 bands, 77 irreducible k-points) and 2 s (4 bands, 190 irreducible k-points) on 4 vCPUs (AMD EPYC).", "Together these used 15 vCPU-minutes."]}}